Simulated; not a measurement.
{"formula": "EuIn4", "space_group": "C2/m", "property": "magnetic ground state among collinear orders", "method": {"name": "r²SCAN", "program": "dft", "known_error": "On compounds whose moments are Eu's in our tests, it told rightly whether a magnet has a net moment or is an antiferromagnet in 40 of 65, gave a net moment to 25 of the 51 antiferromagnets, and gave moments to all 6 that have no magnetic order. Its competing phases and elements may have used one too. Put on one zero, their energies agreed within 0.13 meV per atom in nine of ten, but about one magnetic run in fifty ended in another state."}, "notes": ["The moments are spins alone, and a site's is that within a sphere whose radius is about 0.4 of its atom's shortest bond.", "The polarisation is averaged over about 0.1 eV.", "Eu's filled 4f levels lie too high, and can add states of one spin at the Fermi level, so the polarisation may be far too large.", "r²SCAN puts Eu's filled 4f levels too high, which narrows the gap of a compound of divalent Eu or closes it, and its volume can be 5% too small.", "r²SCAN can choose the wrong magnetic order in a metal."], "caution": "Some of these results are doubtful; see the notes after them.", "structure": {"cell": {"a": 12.458, "b": 4.905, "c": 9.81, "beta": 111.87}, "sites": [["Eu", "4i", 0.1452, 0, 0.1967], ["In", "4i", 0.1727, 0, 0.8547], ["In", "4i", 0.177, 0, 0.5549], ["In", "4i", 0.4264, 0, 0.0846], ["In", "4i", 0.4393, 0, 0.599]], "relaxed_in": "r²SCAN", "starting_structure": "a measured one from the Crystallography Open Database"}, "values": {"magnetic_order": "ferromagnetic", "kind_of_order_is_decided_in_this_method": false, "net_moment_μB_per_formula_unit": 7.08, "magnetisation_T": 0.59, "site_moments_μB": {"Eu": 6.93}, "spin_polarisation_at_fermi_level_percent": 21, "list_of_orders": [{"order": "parallel spins", "energy_meV_per_magnetic_atom": 0}, {"order": "spins opposed in none of the Eu–Eu pairs at 4.19 Å, none at 4.90 Å, all at 5.94 Å and none at 6.06 Å", "energy_meV_per_magnetic_atom": 0.6}, {"order": "spins opposed in none of the Eu–Eu pairs at 4.19 Å, none at 4.90 Å, none at 5.94 Å and all at 6.06 Å", "energy_meV_per_magnetic_atom": 1.0}, {"order": "spins opposed in all of the Eu–Eu pairs at 4.19 Å, none at 4.90 Å, all at 5.94 Å and none at 6.06 Å", "energy_meV_per_magnetic_atom": 3.3}]}, "ground_state": {"method": "r²SCAN", "program": "dft", "energy_above_hull_meV_per_atom": 0}, "notes_on_the_results": {"notes": ["By their coarse meshes of k-points, the list's energies can be several meV off.", "Learned potentials relaxed some other structures of this formula and put them higher, and DFT didn't calculate them, so one may still be lower.", "The magnetic order is undecided, since the lowest states are too close to rank with confidence. One of them has opposed spins and no net moment, and the values are for another.", "This is the lowest state found from ten collinear starts. The list's distances and energies, per Eu, are from rougher runs with fewer k-points, on the structure relaxed from parallel spins. With the two compared states relaxed and with the full k-points, the best other state lies 0.1 meV per Eu higher. The list leaves out further states, from +3.7 up."]}}